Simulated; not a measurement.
{"formula": "NaZnAsO4", "space_group": "P6_3", "property": "electric field gradients and quadrupole couplings", "method": {"name": "r²SCAN", "program": "dft", "known_error": "In our tests on 74 crystals, 83 quadrupole couplings of various elements lay typically 10% from the measured ones, and within 25% four times in five, though small ones can be far off."}, "notes": ["The gradients are for atoms at rest. Vzz is the tensor's principal value of largest size. A coupling is the size of eQVzz/h, for the isotope's tabulated quadrupole moment Q (Stone, IAEA, INDC(NDS)-0833, 2021). A site's number counts its element's sites in the structure's order.", "The remaining notes are on the crystal's structure and ground state.", "The gap in r²SCAN is typically 20 to 30% too narrow, by our tests."], "values": {"sites": {"Na1": {"Vzz_1e21_V_per_m2": -0.8, "asymmetry": 0.0, "isotope": "23Na", "quadrupole_coupling_size_MHz": 2.01, "highest_NQR_line_MHz": 1.0}, "Na2": {"Vzz_1e21_V_per_m2": -0.46, "asymmetry": 0.0, "isotope": "23Na", "quadrupole_coupling_size_MHz": 1.17, "highest_NQR_line_MHz": 0.585}, "Na3": {"Vzz_1e21_V_per_m2": 0.72, "asymmetry": 0.0, "isotope": "23Na", "quadrupole_coupling_size_MHz": 1.8, "highest_NQR_line_MHz": 0.901}, "Zn": {"Vzz_1e21_V_per_m2": 2.24, "asymmetry": 0.46, "isotope": "67Zn", "quadrupole_coupling_size_MHz": 6.6, "highest_NQR_line_MHz": 1.91}, "As": {"Vzz_1e21_V_per_m2": -1.26, "asymmetry": 0.77, "Vzz_axis": "at 41° to its shortest bond (to O)", "isotope": "75As", "quadrupole_coupling_size_MHz": 9.45, "highest_NQR_line_MHz": 5.17}, "O1": {"Vzz_1e21_V_per_m2": 12.9, "asymmetry": 0.33, "isotope": "17O", "quadrupole_coupling_size_MHz": 7.96, "highest_NQR_line_MHz": 2.34}, "O2": {"Vzz_1e21_V_per_m2": 12.3, "asymmetry": 0.42, "isotope": "17O", "quadrupole_coupling_size_MHz": 7.64, "highest_NQR_line_MHz": 2.22}, "O3": {"Vzz_1e21_V_per_m2": 12.3, "asymmetry": 0.3, "isotope": "17O", "quadrupole_coupling_size_MHz": 7.59, "highest_NQR_line_MHz": 2.24}, "O4": {"Vzz_1e21_V_per_m2": 12.1, "asymmetry": 0.6, "isotope": "17O", "quadrupole_coupling_size_MHz": 7.51, "highest_NQR_line_MHz": 2.12}}}, "structure": {"cell": {"a": 8.976, "c": 8.203}, "sites": [["Na", "2a", 0, 0, 0], ["Na", "2b", "1/3", "2/3", 0.0116], ["Na", "2b", "1/3", "2/3", 0.4271], ["Zn", "6c", 0.0154, 0.3392, 0.3058], ["As", "6c", 0.028, 0.3417, 0.6993], ["O", "6c", 0.0969, 0.8749, 0.2059], ["O", "6c", 0.0996, 0.5703, 0.2213], ["O", "6c", 0.1317, 0.3957, 0.5188], ["O", "6c", 0.1836, 0.412, 0.844]], "relaxed_in": "r²SCAN", "starting_structure": "a calculated one from the Materials Project"}, "ground_state": {"method": "r²SCAN", "program": "dft", "energy_above_hull_meV_per_atom": 0, "magnetic_order": "none"}, "notes_on_the_results": {"notes": ["By Löwdin's projections, As's p orbital along the axis of Vzz holds 0.67 electrons, and the two across it 0.67 each on average. These counts move charge from anions to cations, so they compare only between sites with like neighbours, and to about 0.03 electron. In our tests an imbalance of under 0.2 electron followed the gradient poorly."]}, "run_times": {"this_property": ["r²SCAN single point with electric field gradients (42 atoms, 5×5×5 k-mesh): 18 s on 16 vCPUs (AMD EPYC).", "r²SCAN single point (42 atoms, 5×5×5 k-mesh): 38 s on 16 vCPUs (Intel Xeon).", "Together these used 15 vCPU-minutes."]}}